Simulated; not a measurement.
{"formula": "Na3Tb2TmS6", "space_group": "C2/m", "property": "Bader charges", "method": {"name": "r²SCAN, with Bader's analysis of the density", "program": "our DFT code", "known_error": "In our tests on ten compounds of lanthanides with 4f in the core, our DFT code's charge on the lanthanide was 0.03 to 0.08 e higher than VASP's, and no other element's differed by more."}, "notes": ["A Bader charge is not an oxidation state: in a salt it's usually smaller, and in an alloy it also counts how the atoms share the space.", "Our own script averages the atoms' charges, and gives any maximum of the density on a bond between two like atoms of a non-metal or metalloid to those atoms.", "The remaining notes are on the crystal's structure and ground state.", "Tb and Tm are calculated as trivalent, with their 4f electrons held in the core, so those moments and levels are left out. Their PAW files are pslibrary's, regenerated with an added f projector that was set by agreement with VASP.", "Tm's empty 4f level may really lie below the conduction band, and narrow the gap.", "The gap in r²SCAN is usually too narrow, unless a real 4f level lies inside it."], "structure": {"cell": {"a": 6.867, "b": 11.895, "c": 7.001, "beta": 109.09}, "sites": [["Na", "2a", 0, 0, 0], ["Na", "4g", 0, 0.3332, 0], ["Tb", "4h", 0, 0.1666, 0.5], ["Tm", "2d", 0, 0.5, 0.5], ["S", "4i", 0.2473, 0, 0.7276], ["S", "8j", 0.2403, 0.3356, 0.728]], "relaxed_in": "r²SCAN", "starting_structure": "a calculated one from the Alexandria database"}, "values": {"mean_charges_e": {"Na": 0.87, "Tb": 1.96, "Tm": 1.98, "S": -1.42}, "mean_basin_volumes_Å3": {"Na": 9.3, "Tb": 15.9, "Tm": 14.4, "S": 32.7}}, "ground_state": {"method": "r²SCAN", "program": "our DFT code", "energy_above_hull_meV_per_atom": 1, "magnetic_order_without_4f_moments": "none"}, "run_times": {"this_property": ["Our DFT code, r²SCAN single point with Bader charges (12 atoms, 160 k-points): 27 s on 4 vCPUs (Intel Xeon)."]}}